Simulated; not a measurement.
{"formula": "CsTlCo2Cl6", "space_group": "C2/c", "property": "magnetic ground state among collinear orders", "method": {"name": "r²SCAN+U+rVV10 (U = 2.3 eV on Co)", "program": "dft", "known_error": "On oxides and halides with a U in our tests, it told rightly whether a magnet has a net moment or is an antiferromagnet in 158 of 184, missed measured ordered moments by 0.3 μB on average, and gave an order to 10 of 11 that really have none. Its competing phases and elements may have used any of our builds. Put on one zero, their energies agreed within 0.13 meV per atom in nine of ten, but about one magnetic run in fifty ended in another state."}, "notes": ["The moments are spins alone, and a site's is that within a sphere whose radius is about 0.4 of its atom's shortest bond.", "A label such as Cl1 counts that element's sites, in the structure's order.", "The values with spin–orbit coupling rest on a further run, with no atom moved and the spins started along c. All the others leave it out.", "In our tests on five chlorides and bromides, the gap in r²SCAN with a U was up to 1.5 eV too narrow."], "caution": "Some of these results are doubtful; see the notes after them.", "values": {"magnetic_order": "antiferromagnetic", "kind_of_order_is_decided_in_this_method": true, "net_moment_μB_per_formula_unit": 0.0, "site_moments_μB": {"Co": [2.57, -2.57], "Cl1": [0.05, -0.05], "Cl2": [0.06, -0.06]}, "with_spin_orbit": {"sizes_of_spin_moments_μB": {"Co": 2.57}}, "without_it_on_the_same_k_points": {"sizes_of_spin_moments_μB": {"Co": 2.57}}, "list_of_orders": [{"order": "the ground state's order (spins opposed in all of the Co–Co pairs at 4.06 Å, all at 5.43 Å and none at 6.03 Å)", "energy_meV_per_magnetic_atom": -10.6}, {"order": "spins opposed in all of the Co–Co pairs at 4.06 Å, none at 5.43 Å and none at 6.03 Å", "energy_meV_per_magnetic_atom": -10.6}, {"order": "spins opposed in all of the Co–Co pairs at 4.06 Å, all at 5.43 Å and all at 6.03 Å", "energy_meV_per_magnetic_atom": -10.3}, {"order": "spins opposed in all of the Co–Co pairs at 4.06 Å, none at 5.43 Å and all at 6.03 Å", "energy_meV_per_magnetic_atom": -10.1}, {"order": "parallel spins", "energy_meV_per_magnetic_atom": 0}]}, "structure": {"cell": {"a": 13.859, "b": 12.163, "c": 7.223, "beta": 107.64}, "sites": [["Cs", "4e", 0, 0.21, 0.25], ["Tl", "4e", 0, 0.6473, 0.25], ["Co", "8f", 0.2182, 0.0759, 0.7538], ["Cl", "8f", 0.1142, 0.4519, 0.1519], ["Cl", "8f", 0.1972, 0.256, 0.6951], ["Cl", "8f", 0.1336, 0.028, -0.0209]], "relaxed_in": "r²SCAN+U+rVV10 (U = 2.3 eV on Co)", "starting_structure": "a calculated one from the Alexandria database"}, "ground_state": {"method": "r²SCAN+U+rVV10", "program": "dft", "energy_above_hull_meV_per_atom": 76}, "notes_on_the_results": {"notes": ["By their coarse meshes of k-points, the list's energies can be several meV off.", "The crystal's relaxation moved far from the starting structure.", "Spins are opposed in all of the Co–Co pairs at 4.06 Å and in all at 5.43 Å. The spins form alternating (001) layers, 3.4 Å apart.", "This is the lowest state found from 16 collinear starts. The list's distances and energies, per Co, are from rougher runs with fewer k-points, on the structure relaxed from parallel spins. With the full k-points, and relaxed only where that promised a gain, this state lies 10.6 meV per Co below parallel spins. Relaxing this order promised next to no gain, so its structure is the one to which the parallel start relaxed. The list leaves out further states, from −5.6 up.", "The electrons with a U may settle in several states, and this is the lowest that a search found in this cell."]}}